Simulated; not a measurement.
{"formula": "CrNbVO6", "space_group": "P4_2nm", "property": "magnetic ground state among collinear orders", "method": {"name": "r²SCAN+U (U = 1 eV on Cr and 1 eV on V)", "program": "dft", "known_error": "On oxides and halides with a U in our tests, it told rightly whether a magnet has a net moment or is an antiferromagnet in 158 of 184, missed measured ordered moments by 0.3 μB on average, and gave an order to 10 of 11 that really have none. Its competing phases and elements may have used one too. Put on one zero, their energies agreed within 0.13 meV per atom in nine of ten, but about one magnetic run in fifty ended in another state."}, "notes": ["The moments are spins alone, and a site's is that within a sphere whose radius is about 0.4 of its atom's shortest bond.", "A label such as O3 counts that element's sites, in the structure's order.", "In our tests on oxides, the gap in r²SCAN with a U missed measured ones by 0.5 eV on average, and was about as often too wide as too narrow."], "caution": "Some of these results are doubtful; see the notes after them.", "structure": {"cell": {"a": 4.583, "c": 8.994}, "sites": [["Cr", "2a", 0, 0, 0], ["Nb", "2a", 0, 0, 0.3363], ["V", "2a", 0, 0, 0.6684], ["O", "4c", 0.1927, 0.1927, 0.8305], ["O", "4c", 0.1971, 0.1971, 0.4987], ["O", "4c", 0.2053, 0.2053, 0.1662]], "relaxed_in": "r²SCAN+U (U = 1 eV on Cr and 1 eV on V)", "starting_structure": "a calculated one from the Alexandria database"}, "values": {"magnetic_order": "ferromagnetic", "kind_of_order_is_decided_in_this_method": true, "net_moment_μB_per_formula_unit": 4.0, "magnetisation_T": 0.49, "site_moments_μB": {"Cr": 2.39, "Nb": 0.04, "V": 0.9, "O3": -0.03}, "list_of_orders": [{"order": "parallel spins", "energy_meV_per_magnetic_atom": 0}, {"order": "spins opposed in none of the Cr–V pairs at 2.98 Å, 1/4 at 3.58 Å and none at 6.01 Å", "energy_meV_per_magnetic_atom": 8.0}, {"order": "spins opposed in all of the Cr–V pairs at 2.98 Å, none at 3.58 Å and all at 6.01 Å", "energy_meV_per_magnetic_atom": 13.7}, {"order": "spins opposed in none of the Cr–V pairs at 2.98 Å, half at 3.58 Å and all at 6.01 Å", "energy_meV_per_magnetic_atom": 14.0}]}, "ground_state": {"method": "r²SCAN+U", "program": "dft", "energy_above_hull_meV_per_atom": 9}, "notes_on_the_results": {"notes": ["By their coarse meshes of k-points, the list's energies can be several meV off.", "This is the lowest state found from 14 collinear starts. The list's distances and energies, per Cr or V atom, are from rougher runs with fewer k-points, on the structure relaxed from parallel spins. With the two compared states relaxed and with the full k-points, the best other state of short period lies 12.9 meV per Cr or V atom higher. An order that turns over less often, as with two layers up and two down, lies closer to parallel spins, at +8.0 meV per Cr or V atom with the full k-points, but isn't counted as the best other state. The list leaves out further states, from +14.6 up.", "The electrons with a U may settle in several states, and this is the lowest that a search found in this cell."]}}